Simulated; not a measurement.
{"formula": "BaAg2Se2", "space_group": "P-3m1", "property": "Seebeck coefficient against doping and temperature", "of": {"carriers": "holes"}, "method": {"name": "Boltzmann equation at a constant relaxation time, on r²SCAN's bands with spin–orbit coupling and without rVV10", "program": "The DFT code and BoltzTraP2 26.3.1", "known_error": "In our only tests with gaps over 1 eV in r²SCAN, on three oxides and TiCoSb, whose gaps reach 2.2 eV, it fell short of all 14 measured coefficients, typically by a third."}, "notes": ["BoltzTraP2 interpolated the bands from 82 k-points that symmetry leaves distinct, and misses further points near the edges by about 1 meV.", "Each mass is that of one parabolic band with as many holes and the same conductivity or Seebeck coefficient.", "The values without an axis are for grains of all orientations side by side.", "While one sign of carrier conducts, the coefficient depends on how the relaxation time changes with energy, and not on its length. The second set of values has scattering in proportion to the density of states, which in doped crystals missed measurements by more, nearly always falling short, and sometimes had the wrong sign.", "Doping only moves the Fermi level in the static crystal's bands, which is crude at 10²¹ per cm³. Phonon drag and polarons are left out, and whether the crystal can be so doped or so heated isn't calculated.", "The remaining notes are on the crystal's structure and ground state.", "r²SCAN+rVV10 puts Cu's and Ag's filled d levels too high, so such a compound's gap is typically 0.6 to 1.1 eV too narrow, and can close."], "caution": "Some of these results are doubtful; see the notes after them.", "structure": {"cell": {"a": 4.512, "c": 7.425}, "sites": [["Ag", "2d", "1/3", "2/3", 0.3744], ["Ba", "1a", 0, 0, 0], ["Se", "2d", "1/3", "2/3", 0.7434]], "relaxed_in": "r²SCAN+rVV10", "starting_structure": "a calculated one from the Alexandria database"}, "values": {"net_doping_per_cm3": [1e+18, 1e+19, 1e+20, 1e+21], "seebeck_coefficient_microvolt_per_K": {"300 K": [433, 252, 130, 64], "600 K": [601, 407, 235, 118], "900 K": [682, 500, 313, 160]}, "seebeck_coefficient_with_scattering_by_density_of_states_microvolt_per_K": {"300 K": [317, 138, 42, 23], "600 K": [459, 266, 110, 46], "900 K": [369, 353, 177, 69]}, "seebeck_coefficient_by_axis_microvolt_per_K": {"a": {"300 K": [422, 242, 124, 64], "600 K": [591, 397, 228, 119], "900 K": [677, 495, 309, 162]}, "c": {"300 K": [474, 289, 147, 65], "600 K": [628, 432, 251, 116], "900 K": [694, 512, 320, 156]}}, "conductivity_over_relaxation_time_1e18_per_ohm_m_s": {"300 K": [0.045, 0.41, 3.3, 26], "600 K": [0.033, 0.32, 3.0, 26], "900 K": [0.029, 0.29, 2.8, 25]}, "conductivity_over_relaxation_time_by_axis_1e18_per_ohm_m_s": {"a": {"300 K": [0.053, 0.48, 3.6, 26], "600 K": [0.036, 0.35, 3.2, 26], "900 K": [0.031, 0.3, 2.9, 26]}, "c": {"300 K": [0.028, 0.27, 2.7, 26], "600 K": [0.027, 0.27, 2.7, 26], "900 K": [0.026, 0.26, 2.6, 24]}}, "undoped_seebeck_coefficient_microvolt_per_K": {"600 K": -597, "900 K": -394}, "undoped_seebeck_coefficient_with_scattering_by_density_of_states_microvolt_per_K": {"600 K": -880, "900 K": -594}, "undoped_seebeck_coefficient_by_axis_microvolt_per_K": {"a": {"600 K": -587, "900 K": -392}, "c": {"600 K": -621, "900 K": -396}}, "undoped_conductivity_over_relaxation_time_1e18_per_ohm_m_s": {"600 K": 0.00012, "900 K": 0.0074}, "undoped_conductivity_over_relaxation_time_by_axis_1e18_per_ohm_m_s": {"a": {"600 K": 0.00013, "900 K": 0.0077}, "c": {"600 K": 0.00011, "900 K": 0.0067}}, "undoped_carriers_of_each_sign_per_cm3": {"600 K": 650000000000000.0, "900 K": 4.4e+16}, "fermi_level_below_the_valence_band_top_eV": {"300 K": [-0.06, 0.01, 0.1, 0.27], "600 K": [-0.2, -0.08, 0.05, 0.26], "900 K": [-0.38, -0.2, -0.01, 0.23]}, "conductivity_mass_in_electron_masses": {"300 K": [0.63, 0.68, 0.86, 1.1], "600 K": [0.86, 0.87, 0.93, 1.1], "900 K": [0.98, 0.98, 1.0, 1.1]}, "seebeck_mass_in_electron_masses": {"300 K": [0.62, 0.69, 1.1, 2.2], "600 K": [1.2, 1.2, 1.4, 2.2], "900 K": [1.6, 1.6, 1.7, 2.2]}, "highest_power_factor_over_relaxation_time_1e10_W_per_m_K2_s": {"300 K": 11, "600 K": 37, "900 K": 65}, "doping_at_that_power_factor_per_cm3": {"300 K": 1e+21, "600 K": 1e+21, "900 K": 1e+21}, "seebeck_coefficient_at_that_power_factor_microvolt_per_K": {"300 K": 64, "600 K": 118, "900 K": 160}, "with_a_coefficient_of_at_least_100_microvolt_per_K": {"highest_power_factor_over_relaxation_time_1e10_W_per_m_K2_s": {"300 K": 6.6}, "doping_at_that_power_factor_per_cm3": {"300 K": 2e+20}, "seebeck_coefficient_at_that_power_factor_microvolt_per_K": {"300 K": 100}}, "gap_of_these_bands_eV": 1.04}, "ground_state": {"method": "r²SCAN+rVV10", "program": "dft", "energy_above_hull_meV_per_atom": 18, "magnetic_order": "none"}, "notes_on_the_results": {"notes": ["The undoped crystal's own electrons and holes change the coefficient by 10 μV/K or more up to 10¹⁸ per cm³ at 900 K, and the second set's often at heavier doping and lower temperature too. Those values hang on the gap, and on giving electrons and holes the same relaxation time. r²SCAN usually makes a gap too narrow. HSE06 gives these bands a gap of 1.50 eV.", "The bands have a gap of 1.04 eV, against a gap of 1.13 eV without spin–orbit coupling.", "Within 0.3 eV of their top, the valence bands have maxima at Γ (one valley) and at Γ (one valley, 0.10 eV lower).", "The undoped values hang on the gap, and the coefficient above all on the assumption that electrons and holes have the same relaxation time. At 600 and 900 K they hold only for a perfect crystal, since a real one's defects can outnumber so few carriers. At 600 K the coefficient can be tens of μV/K off, since the sums count no state over 18 kT from the Fermi level. At 300 K the gap is too wide for the sums to give them.", "The highest power factor is sought among the dopings of 10¹⁷ to 10²¹ per cm³ that give the coefficient the carriers' own sign, and leave the Fermi level within 0.5 eV of the gap. At 300, 600 and 900 K it is still rising at one of those limits. At 300 K its coefficient is under 100 μV/K in size, so the carriers' own conduction of heat would leave a poor thermoelectric.", "The remaining notes are on the crystal's structure and ground state.", "The crystal lies 18 meV per atom above another structure of this formula, one built by analogy with a form of BaAg₂Te₂, in space group Pnma."]}, "run_times": {"this_property": ["r²SCAN single point, 2 runs (5 atoms): 5 s (75 k-points) and 6 s (320 k-points) on 4 vCPUs (AMD EPYC).", "r²SCAN single point with band energies, 2 runs (5 atoms, 75 k-points): 6 s (bands at 7 k-points) and 11 s (bands at 68 k-points) on 4 vCPUs (AMD EPYC).", "r²SCAN+SOC single point with band energies, 2 runs (5 atoms, 75 k-points): 10 s (bands at 9 k-points) and 17 s (bands at 40 k-points) on 4 vCPUs (Intel Xeon).", "r²SCAN+SOC single point with band energies (5 atoms, 75 k-points, bands at 57 k-points): 9 s on 16 vCPUs (Intel Xeon).", "BoltzTraP2, band interpolation and Boltzmann transport (5 atoms, 6 bands, 82 irreducible k-points): 4 s on 4 vCPUs (AMD EPYC).", "BoltzTraP2, band interpolation and search for valleys (5 atoms, 6 bands, 82 irreducible k-points): 3 s on 4 vCPUs (AMD EPYC).", "Together these used 6.5 vCPU-minutes."]}}